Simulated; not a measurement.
{"formula": "BaYAgS3", "space_group": "P2_1/m", "property": "electronic permittivity and Born charges", "method": {"name": "HSE06 perturbation theory, with the ions held, on the structure from r²SCAN+rVV10", "program": "dft", "known_error": "In our tests of HSE06 on 19 crystals without moments, the electronic permittivity was typically 2% from the measured one, and at worst 35% too low."}, "notes": ["The indices and the reflectance, at normal incidence, hold well below the gap and above the vibrations, and the polarisability is by Clausius and Mossotti's relation. A single permittivity is a mean over directions, and the single index and the reflectance follow from the mean electronic permittivity. The principal indices are listed lowest first, and the birefringence is their spread.", "Tensors have x along a and y in the plane of a and b, and a Born tensor is that of the atom at its site's listed position, with a row for each direction of the field. An element's sites are numbered in the structure's order.", "The structure's stability wasn't tested in HSE06.", "The remaining notes are on the crystal's structure and ground state.", "r²SCAN+rVV10 puts Cu's and Ag's filled d levels too high, so such a compound's gap is typically 0.6 to 1.1 eV too narrow, and can close."], "caution": "Some of these results are doubtful; see the notes after them.", "structure": {"cell": {"a": 8.343, "b": 4.09, "c": 9.112, "beta": 106.06}, "sites": [["Ag", "2e", 0.0909, 0.25, 0.0912], ["Ba", "2e", 0.2081, 0.25, 0.7468], ["Y", "2e", 0.6768, 0.25, 0.6582], ["S", "2e", 0.1078, 0.25, 0.3718], ["S", "2e", 0.5486, 0.25, 0.3469], ["S", "2e", 0.7505, 0.25, 0.9719]], "relaxed_in": "r²SCAN+rVV10", "starting_structure": "a calculated one from the Open Quantum Materials Database"}, "values": {"electronic_permittivity": 5.38, "refractive_index": 2.32, "principal_refractive_indices": [2.238, 2.357, 2.363], "birefringence": 0.125, "reflectance_below_the_gap": 0.158, "electronic_polarisability_Å3_per_formula_unit": 21.2, "electronic_permittivity_tensor": [[5.08, 0, 0.18], [0, 5.58, 0], [0.18, 0, 5.48]], "born_charges_e": [{"site": "Ag", "mean": 0.69, "tensor": [[0.7, 0, 0.03], [0, 0.85, 0], [0.15, 0, 0.51]]}, {"site": "Ba", "mean": 2.88, "tensor": [[3.04, 0, -0.64], [0, 2.66, 0], [-0.52, 0, 2.95]]}, {"site": "Y", "mean": 3.61, "tensor": [[2.87, 0, 0.93], [0, 4.19, 0], [0.72, 0, 3.77]]}, {"site": "S1", "mean": -2.37, "tensor": [[-2.33, 0, -0.01], [0, -2.68, 0], [-0.07, 0, -2.1]]}, {"site": "S2", "mean": -2.56, "tensor": [[-2.65, 0, -0.13], [0, -2.84, 0], [-0.18, 0, -2.18]]}, {"site": "S3", "mean": -2.26, "tensor": [[-1.64, 0, -0.17], [0, -2.18, 0], [-0.1, 0, -2.95]]}]}, "ground_state": {"method": "r²SCAN+rVV10", "program": "dft", "energy_above_hull_meV_per_atom": 15, "magnetic_order": "none"}, "notes_on_the_results": {"notes": ["Where the gap without exact exchange is narrow or closed, as it is here, HSE06's electronic permittivity can be far off.", "The remaining notes are on the crystal's structure and ground state.", "The crystal lies 15 meV per atom above another structure of this formula, one from OQMD in space group Cmcm."]}, "run_times": {"this_property": ["HSE06 single point (12 atoms, 30 k-points): 13 s on 16 vCPUs (AMD EPYC).", "HSE06 DFPT permittivity and Born charges with their ground state (12 atoms, 30 k-points, further k-points of its own for the field's response): 2.1 min on 32 vCPUs (Intel Xeon).", "Together these used 71 vCPU-minutes."]}}